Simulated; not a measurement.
{"formula": "RbUNbO6", "space_group": "Imma", "property": "electric field gradients and quadrupole couplings", "method": {"name": "r²SCAN", "program": "dft", "known_error": "In our tests on 74 crystals, 83 quadrupole couplings of various elements lay typically 10% from the measured ones, and within 25% four times in five, though small ones can be far off."}, "notes": ["The gradients are for atoms at rest. Vzz is the tensor's principal value of largest size. A coupling is the size of eQVzz/h, for the isotope's tabulated quadrupole moment Q (Stone, IAEA, INDC(NDS)-0833, 2021). A site's number counts its element's sites in the structure's order. The gradients are calculated with harder PAW data than usual, which can change the gradients at elements other than U by about a tenth.", "Spin–orbit coupling is left out, which can move the gradients at and beside U. In our tests it moved some heavy elements' by next to nothing, and Bi's in Bi₂Se₃ by over half.", "The remaining notes are on the crystal's structure and ground state.", "Where empty 5f levels set the gap, that in r²SCAN can be far narrower than a hybrid functional's, and we haven't tested it against measurement.", "With spin–orbit coupling a gap in r²SCAN is usually too narrow, so it needn't be nearer the real one than the gap without."], "values": {"sites": {"Rb": {"Vzz_1e21_V_per_m2": -0.73, "asymmetry": 0.38, "isotope": "87Rb", "quadrupole_coupling_size_MHz": 2.35, "highest_NQR_line_MHz": 1.2}, "U": {"Vzz_1e21_V_per_m2": 8.35, "asymmetry": 0.28, "Vzz_axis": "at 51° to its shortest bond (to O)"}, "Nb": {"Vzz_1e21_V_per_m2": -7.91, "asymmetry": 0.13, "isotope": "93Nb", "quadrupole_coupling_size_MHz": 61.2, "highest_NQR_line_MHz": 10.2}, "O1": {"Vzz_1e21_V_per_m2": 0.29, "asymmetry": 0.33, "isotope": "17O", "quadrupole_coupling_size_MHz": 0.182, "highest_NQR_line_MHz": 0.053}, "O2": {"Vzz_1e21_V_per_m2": 1.81, "asymmetry": 0.32, "isotope": "17O", "quadrupole_coupling_size_MHz": 1.12, "highest_NQR_line_MHz": 0.33}, "O3": {"Vzz_1e21_V_per_m2": 1.93, "asymmetry": 0.5, "isotope": "17O", "quadrupole_coupling_size_MHz": 1.19, "highest_NQR_line_MHz": 0.343}}}, "structure": {"cell": {"a": 7.437, "b": 7.843, "c": 10.722}, "sites": [["Rb", "4e", 0, 0.25, 0.6012], ["U", "4a", 0, 0, 0], ["Nb", "4c", 0.25, 0.25, 0.25], ["O", "4e", 0, 0.25, 0.3049], ["O", "4e", 0, 0.25, 0.9254], ["O", "16j", 0.1969, 0.0688, 0.1247]], "relaxed_in": "r²SCAN", "starting_structure": "a calculated one from the Alexandria database"}, "ground_state": {"method": "r²SCAN", "program": "dft", "energy_above_hull_meV_per_atom": 31, "magnetic_order": "none"}, "run_times": {"this_property": ["r²SCAN single point with electric field gradients (18 atoms, 5×5×5 k-mesh, 800 eV cutoff): 93 s on 4 vCPUs (Intel Xeon)."]}}